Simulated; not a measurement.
{"formula": "V2O5", "space_group": "P2_1/m", "property": "point defect", "of": {"defect": "Pm on V's site", "site": ["V", "2e", 0.742, 0.25, 0.2181]}, "method": {"name": "r²SCAN+rVV10 supercell at one k-point, searched from several starting structures in PBEsol, corrected for its size, and set against HSE06's band edges, with the 4f electrons of Pm held in the core, as many as Pm³⁺ has", "program": "VASP 6.6.1, with our DFT code for the band edges and the permittivity, and pydefect 0.10.1 for the correction", "known_error": "This sort of defect wasn't checked systematically, but donors' levels deeper than 0.1 eV were 0.4 eV from measured ones on average, and anion vacancies' 0.6 eV; any level at which the 4f shell of Pm gains or loses an electron is missing, and so is any charge that needs one; formation energies were 0.5 eV off for Schottky and Frenkel pairs, nearly all in halides, and a like calculation of neutral oxygen vacancies was 0.8 eV off."}, "notes": ["Charges from +4 to −2 were calculated, in a supercell of 84 atoms whose images lie 10.0 Å apart. There, at one mean-value k-point, away from Γ, VASP relaxed 22 defect structures with PBEsol, and then, with r²SCAN+rVV10, the best at each charge that the defect held. A relaxation stops, often at its first step in the second functional, once it is predicted to gain under 4 meV more in the first or 8 meV in the second, and that gain is counted. One that runs out of steps may have up to 50 meV left. The size correction (after Kumagai and Oba) uses a static permittivity of 6 to 48 by axis. Of two sites it is on the one that is lowest at a charge of −2, by 0.92 eV in PBEsol. Its other charges were started only there, and on another site its levels may differ.", "The remaining notes are on the crystal's structure and ground state.", "The measured crystal that matches it was made under high pressure, and may be only metastable at normal pressure.", "A real form can lie above another if it is made at high pressure or temperature. DFT can also misrank two forms, as r²SCAN puts rutile above anatase, and hcp Co above bcc.", "The gap in r²SCAN+rVV10 is typically 20 to 30% too narrow, by our tests."], "caution": "Some of these results are doubtful; see the notes after them.", "structure": {"cell": {"a": 6.261, "b": 3.537, "c": 7.043, "beta": 90.46}, "sites": [["V", "2e", 0.1953, 0.25, 0.4002], ["V", "2e", 0.742, 0.25, 0.2181], ["O", "2e", 0.0369, 0.25, 0.1983], ["O", "2e", 0.261, 0.25, 0.6958], ["O", "2e", 0.4397, 0.25, 0.3242], ["O", "2e", 0.6765, 0.25, 0.0038], ["O", "2e", 0.8542, 0.25, 0.5325]], "relaxed_in": "r²SCAN+rVV10", "starting_structure": "a measured one from the Crystallography Open Database"}, "values": {"stable_charges": null, "transition_levels": null}, "ground_state": {"method": "r²SCAN+rVV10", "program": "our DFT code", "energy_above_hull_meV_per_atom": 16, "magnetic_order": "none"}, "notes_on_the_results": {"notes": ["The band edges are HSE06's, by our DFT code, 2.9 eV apart. Aligned by the mean electrostatic potential, HSE06's valence-band top lies 0.61 eV below r²SCAN+rVV10's, and its conduction-band bottom 0.52 eV above r²SCAN+rVV10's, whose gap is 1.76 eV with the supercell's settings. Unless it is said below, a deep level stays put while those edges move, so its depth changes by that edge's shift.", "The defect's levels aren't settled, since at a charge of +2 and 0 a run didn't finish or didn't settle.", "The study goes on without counting those runs of the defect, so none of the numbers below is settled. As the Fermi level rises through the gap, the defect's charge goes from +4 to +1, then 0, then −2. (+4/+1) lies 0.97 eV above the valence-band top and 1.92 eV below the conduction-band bottom. It takes more than one electron at once (negative U), and there the charge +3 lies 0.02 eV higher and +2 lies 0.36 eV higher. (+1/0) lies 1.15 eV above the valence-band top and 1.74 eV below the conduction-band bottom. (0/−2) lies 2.28 eV above the valence-band top and 0.61 eV below the conduction-band bottom. It takes more than one electron at once (negative U), and there the charge −1 lies 0.65 eV higher.", "At a charge of −2, it has 7 O at 2.24 to 2.66 Å, where V had 5 O at 1.56 to 2.04 Å, and lies 0.8 Å off the site, and one O atom has moved 1.4 Å away from the defect's site. At a charge of 0, it has 7 O at 2.29 to 2.59 Å, where V had 5 O at 1.56 to 2.04 Å, and lies 0.8 Å off the site, and one O atom has moved 1.9 Å away from the defect's site. At a charge of +1, with one unpaired electron and 78% of the atoms' spin on two O, it has 7 O at 2.26 to 2.62 Å, where V had 5 O at 1.56 to 2.04 Å, and lies 0.8 Å off the site, and one O atom has moved 1.9 Å away from the defect's site. At a charge of +4, it has 9 O at 2.29 to 2.75 Å, where V had 5 O at 1.56 to 2.04 Å, and lies 1.4 Å off the site, and one O atom has moved 1.8 Å off its site.", "Formation energy, not settled: 2.46 eV with the Fermi level in mid-gap (−1.61 eV at the valence-band top and 1.23 eV at the conduction-band bottom), with chemical potentials, counted from the elements at 0 K, of −9.53 eV for Pm and −6.13 eV for V, in equilibrium with solid V₃O₇ from the Materials Project and solid PmVO₄ (structure by analogy). By these energies the crystal can't form from O₂ at 1000 K and 1 bar (−1.10 eV for O), so the growth that needs the least of that gas is taken, whether or not it is the best. Where the energy is below zero, the defect would form until it had moved the Fermi level.", "At a charge of +1 the defect can capture an electron from the conduction-band bottom, which frees 1.74 eV. Its luminescence isn't settled, since its levels aren't, so these numbers are only for information. The atoms then move, by 2.4 amu^½ Å in mass-weighted distance, and give 0.83 eV to phonons, so the emission peaks at 0.91 eV. Of that relaxation, 0.18 eV is the correction for the cell's size, mostly for the ions' polarisation beyond it. The motion and its forces are only those within the cell. By the forces that set off that motion, the phonons' mean energy is 70 meV, and so the Huang–Rhys factor is 12. That makes the band 0.57 eV wide at half its height in the cold, and 0.61 eV at 300 K. The two states' parabolas cross 0.25 eV up, which is the classical barrier to capture without light. Any error in HSE06's gap passes into these energies.", "At a charge of +2 and 0 at least one starting structure didn't settle, or rearranged the whole cell, and is left out. The 4f electrons of Pm are held in the core, so any band edge, level or trapping that they would bring is left out.", "This Pm has no valence electron left to give once the defect's charge is −2, so at 0 and +4 the further holes are on the host's atoms, some of which may have formed a new bond. Only the nearest neighbours are listed, so longer bonds may be left out.", "The remaining notes are on the crystal's structure and ground state.", "The crystal lies 16 meV per atom above another structure of this formula, one from our own calculations in space group P4/n."]}, "run_times": {"this_property": ["Our DFT code, r²SCAN single point, 2 runs (14 atoms): 8 s (60 k-points) and 17 s (252 k-points) on 4 vCPUs.", "Our DFT code, r²SCAN single point with band energies (14 atoms, 60 k-points, bands at 137 k-points): 7 s on 16 vCPUs (AMD EPYC).", "Our DFT code, r²SCAN single point with band energies, 4 runs (14 atoms): from 6 s (60 k-points, bands at 10 k-points) to 11 s (108 k-points, bands at 4 k-points) on 4 vCPUs, summing to 37 s.", "Our DFT code, HSE06 single point with band energies (14 atoms, 72 k-points, bands at 6 k-points): 93 s on 16 vCPUs (AMD EPYC).", "Our DFT code, r²SCAN DFPT Γ-point phonons, permittivity and Born charges with their ground state (14 atoms, 96 k-points, further k-points of its own for the field's response): 23 s on 16 vCPUs (AMD EPYC).", "pydefect, finite-size charge corrections, 34 runs: 2 to 7 s each on 4 vCPUs, summing to 1.9 min.", "Its runs, timed or not, include those on the perfect crystal, and any on an element, but not those behind its hull of competing phases."]}}